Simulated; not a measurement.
{"formula": "Ti8Sn2Te", "space_group": "C2/m", "property": "plasma frequency and Fermi velocity", "method": {"name": "r²SCAN", "program": "The DFT code and BoltzTraP2 26.3.1", "known_error": "In our tests on 28 metals, its plasma frequencies missed the measured ones by 13% in the median and were mostly too high, most of all in the magnets Fe and FeSn, at 1.7 and 2.6 times the measured."}, "notes": ["BoltzTraP2 interpolated the bands from 767 irreducible k-points. The sums over the Fermi surface are at 300 K, without spin–orbit coupling. The plasma frequency is Drude's, unscreened. All electrons are taken to have one mean free path λ, which isn't calculated. Correlations that make electrons heavier are left out.", "These are the figures of the magnetic order that is given, and can change much with that order.", "The remaining notes are on the crystal's structure and ground state.", "r²SCAN can give a metal moments that are too large, or that the real one lacks, and can choose the wrong order."], "values": {"plasma_frequency_eV": 1.02, "rms_fermi_velocity_1e5_m_per_s": 1.18, "resistivity_times_mean_free_path_1e-16_ohm_m2": 64.1, "lowest_plasma_frequency_eV": 0.92, "highest_plasma_frequency_eV": 1.12, "resistivity_times_mean_free_path_along_best_axis_1e-16_ohm_m2": 52.5, "resistivity_times_mean_free_path_along_worst_axis_1e-16_ohm_m2": 83.1}, "structure": {"cell": {"a": 16.009, "b": 4.795, "c": 5.259, "beta": 94.64}, "sites": [["Ti", "4i", 0.089, 0, 0.5343], ["Ti", "4i", 0.1719, 0, 0.1045], ["Ti", "4i", 0.2656, 0, 0.6682], ["Ti", "4i", 0.4544, 0, 0.733], ["Sn", "4i", 0.3505, 0, 0.2099], ["Te", "2a", 0, 0, 0]], "relaxed_in": "r²SCAN", "starting_structure": "a calculated one from the Alexandria database"}, "ground_state": {"method": "r²SCAN", "program": "dft", "energy_above_hull_meV_per_atom": 67, "magnetic_order": "antiferromagnetic"}, "notes_on_the_results": {"notes": ["The plasma frequency is 1.12 eV at 35° from the normal to the ab plane, 1.02 along b and 0.92 at 17° from [10−1], with a root mean square of 1.02. On their own k-mesh, these sums have 0.53 states per eV and atom at the Fermi level.", "The resistivity times λ is 52.5 × 10⁻¹⁶ Ω m² at 23° from the normal to the ab plane, 63.7 along b and 83.1 at 5° from [10−1], with a harmonic mean of 64.1."]}, "run_times": {"this_property": ["r²SCAN single point with band energies, 5 runs (11 atoms, 450 k-points, spin-polarised): from 2.3 min (bands at 112 k-points) to 4.2 min (bands at 320 k-points) on 16 vCPUs (Intel Xeon), summing to 15 min.", "BoltzTraP2, band interpolation and Boltzmann transport, 3 runs (11 atoms, 12 bands): from 3 s (262 irreducible k-points) to 6 s (767 irreducible k-points) on 4 vCPUs (AMD EPYC), summing to 13 s.", "Together these used 4.1 vCPU-hours."]}}